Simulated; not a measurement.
{"material": "amorphous Si₇₃Ba₂₇ oxynitride with 11% N", "family": "silicate glasses and oxynitrides", "design": {"base": "Si", "second": "Ba", "second_percent": 27, "third": null, "third_percent": 0, "fourth": null, "fourth_percent": 0, "nitrogen": 11}, "nominal_atomic_percent": {"Ba": 10.23, "N": 6.83, "O": 55.29, "Si": 27.65}, "method": "One cell of this glass, which learned potentials quenched from the melt and DFT then relaxed. One cell's values scatter about the glass's. Springs kept the hot anions from pairing. So fast a quench leaves more disorder than a real glass has, and the composition may really crystallise or unmix. VASP then calculated the cells in r²SCAN+rVV10 at one k-point, without spin. A cell counts as relaxed if no force is over 0.15 eV/Å. A learned potential proposes how the ions follow a strain or a field, and directions in which it slides are pinned. That can leave one cell's modulus a fifth too high. The moduli are Voigt's averages, an upper bound. Neighbours are counted within 1.32 times the cation's usual distance to its three nearest anions, and their means are over the cations. The mean bond length averages each kind of bond's median. The formation energy is from the elements' crystals and molecules, whose runs had their own cutoff and k-meshes, with no correction. The electrons' responses are plain r²SCAN's. The spectrum is of independent electrons on a finer mesh, with the empty bands raised by HSE06's shift. Tauc's line is fitted where α is 30,000 to 200,000 per cm, and no gap is given where it ends well below the cells' lowest transitions. The index is at 633 nm, from ε∞ in a finite field, with that spectrum's dispersion.", "check_against_measurements": {"summary": "Against measurements on dense films and bulk glasses of oxides and oxynitrides, this method's mean error, and its root-mean-square error in a change, were: density 1% low and 5% (45 cases); Young's modulus 18% low and 21% (29 cases); index 1% high and 3% (34 cases); dielectric constant κ 3% low and 37% (76 cases); Tauc gap 13% low and 23% (31 cases, and 1 with no value). Over amorphous materials of all sorts, they were 1% high and 2% for 50 bond lengths, and 1% high and 13% for 53 coordination numbers. No formation energy or thermal conductivity was compared.", "properties": {"density": {"bar": "met", "least_change_taken_as_resolved": "12%"}, "Young's modulus": {"bar": "missed, with an error in a change of 21% (23% among films), against a bar of 11% and 64% for predicting no change", "least_change_taken_as_resolved": "26%"}, "refractive index": {"bar": "missed, with an error in a change of 4.1% among films, against a bar of 3.5% and 19% for predicting no change", "least_change_taken_as_resolved": "7%"}, "dielectric constant κ": {"bar": "missed, with an error in a change of 37% (45% among films), against a bar of 15% and 90% for predicting no change", "least_change_taken_as_resolved": "57%"}, "Tauc gap": {"bar": "missed, with an error in a change of 23%, against a bar of 9% and 39% for predicting no change", "least_change_taken_as_resolved": "26%"}, "mean bond length": {"bar": "missed, with an error in a change of 2.7% among films, against a bar of 2% and 22% for predicting no change", "least_change_taken_as_resolved": "4%"}, "mean coordination number": {"bar": "missed, with an error in a change of 13% (15% among films), against a bar of 10% and 69% for predicting no change", "least_change_taken_as_resolved": "17%"}}}, "atoms_in_the_cell": {"Ba": 10, "N": 8, "O": 54, "Si": 28}, "density_g_per_cm3": 3.534, "youngs_modulus_gpa": 65.501, "mean_coordination": 4.921, "mean_bond_length_angstrom": 2.125, "formation_energy_ev_per_atom": -2.825, "bulk_modulus_gpa": 48.742, "shear_modulus_gpa": 25.666, "failures": [], "structure_from_the_learned_potential": {"cubic_cell_side_angstrom": 11.386, "positions_angstrom": {"Ba": [[5.593, 10.338, 2.927], [7.911, 9.587, 0.18], [6.204, 2.824, 4.441], [9.283, 2.471, 1.271], [7.902, 7.506, 6.884], [2.431, 1.894, 2.303], [3.815, 1.661, 10.385], [0.381, 5.976, 6.918], [5.763, 5.841, 1.193], [10.283, 1.741, 5.599]], "N": [[6.769, 2.232, 11.06], [3.011, 6.49, 5.392], [1.871, 6.161, 9.069], [0.596, 2.633, 8.189], [9.134, 4.879, 6.753], [10.797, 2.121, 10.427], [0.937, 8.856, 9.539], [1.691, 3.81, 10.583]], "O": [[10.808, 4.943, 4.659], [1.067, 9.634, 2.529], [4.519, 2.752, 1.196], [10.077, 0.736, 7.994], [9.691, 5.535, 0.155], [2.037, 11.021, 4.52], [5.799, 2.703, 8.578], [7.706, 0.659, 9.182], [7.129, 7.745, 2.621], [10.322, 8.074, 7.771], [5.742, 6.807, 5.899], [5.527, 9.762, 10.703], [3.672, 8.068, 9.574], [9.626, 10.069, 9.445], [0.156, 2.543, 3.466], [3.766, 11.342, 6.636], [4.828, 4.557, 6.823], [3.379, 10.816, 1.843], [9.133, 10.41, 2.259], [9.74, 7.02, 2.306], [10.603, 4.624, 9.115], [2.275, 8.223, 7.344], [1.857, 4.098, 6.225], [5.13, 9.578, 8.038], [4.43, 4.962, 4.211], [3.129, 5.923, 0.139], [3.352, 2.657, 7.896], [7.5, 7.085, 11.195], [1.75, 1.487, 6.154], [2.635, 8.434, 0.826], [8.412, 5.847, 9.131], [4.139, 4.564, 9.5], [3.043, 6.649, 2.602], [8.736, 3.418, 4.389], [10.895, 4.592, 2.11], [0.7, 6.665, 1.137], [6.891, 3.721, 1.932], [1.378, 8.544, 4.919], [10.856, 10.429, 4.417], [8.406, 6.087, 4.411], [3.196, 10.53, 9.644], [6.104, 10.378, 5.716], [9.023, 8.562, 4.287], [8.229, 10.374, 7.215], [3.913, 1.404, 4.415], [7.372, 1.377, 6.29], [8.372, 11.053, 4.661], [1.79, 4.614, 3.467], [8.329, 3.208, 8.867], [6.453, 1.157, 2.197], [9.896, 7.783, 10.389], [3.973, 9.046, 5.537], [0.934, 0.132, 9.102], [1.413, 10.705, 0.162]], "Si": [[2.193, 7.75, 8.939], [4.573, 3.708, 8.175], [9.12, 4.538, 8.385], [1.588, 10.356, 9.962], [2.681, 8.094, 5.798], [8.486, 7.325, 3.329], [9.174, 4.777, 5.087], [2.952, 5.654, 3.892], [4.733, 10.066, 6.561], [8.831, 6.537, 10.551], [1.885, 2.819, 7.119], [4.481, 9.47, 9.576], [7.481, 11.236, 6.017], [8.869, 11.174, 8.489], [0.975, 9.898, 4.112], [11.242, 1.335, 9.018], [10.62, 6.02, 1.398], [7.163, 2.242, 9.479], [0.276, 3.472, 9.751], [0.221, 4.124, 3.507], [2.621, 5.112, 10.111], [9.359, 10.085, 3.777], [2.18, 9.9, 1.368], [2.302, 6.884, 1.143], [4.602, 5.766, 5.731], [6.132, 2.447, 1.218], [10.605, 8.668, 9.195], [2.935, 0.672, 5.423]]}}, "structure_relaxed_by_dft": {"cubic_cell_side_angstrom": 11.379, "positions_angstrom": {"Ba": [[5.525, 10.36, 2.96], [7.947, 9.547, 0.241], [6.24, 2.837, 4.451], [9.284, 2.373, 1.315], [7.894, 7.52, 6.852], [2.551, 1.959, 2.486], [3.68, 1.708, 10.419], [0.367, 5.988, 6.885], [5.746, 5.831, 1.195], [10.281, 1.758, 5.602]], "N": [[6.788, 2.249, 11.07], [3.023, 6.482, 5.383], [1.853, 6.143, 9.037], [0.59, 2.634, 8.156], [9.122, 4.872, 6.712], [10.769, 2.112, 10.379], [0.932, 8.843, 9.524], [1.661, 3.809, 10.567]], "O": [[10.798, 4.955, 4.624], [1.057, 9.659, 2.54], [4.518, 2.841, 1.178], [10.09, 0.702, 7.97], [9.686, 5.514, 0.105], [2.096, 10.981, 4.538], [5.771, 2.675, 8.593], [7.715, 0.661, 9.186], [7.13, 7.799, 2.604], [10.314, 8.074, 7.743], [5.774, 6.754, 5.824], [5.548, 9.68, 10.757], [3.661, 8.036, 9.579], [9.636, 10.062, 9.456], [0.161, 2.535, 3.454], [3.727, 11.278, 6.735], [4.826, 4.547, 6.824], [3.336, 10.888, 1.804], [9.201, 10.495, 2.274], [9.715, 7.016, 2.251], [10.581, 4.618, 9.075], [2.277, 8.225, 7.34], [1.843, 4.086, 6.166], [5.154, 9.54, 8.085], [4.398, 4.918, 4.19], [3.103, 5.936, 0.129], [3.334, 2.657, 7.879], [7.482, 7.056, 11.18], [1.762, 1.481, 6.125], [2.619, 8.464, 0.835], [8.39, 5.849, 9.085], [4.112, 4.55, 9.499], [3.023, 6.66, 2.596], [8.747, 3.416, 4.337], [10.869, 4.577, 2.075], [0.684, 6.672, 1.114], [6.908, 3.73, 1.945], [1.389, 8.522, 4.907], [10.874, 10.444, 4.463], [8.404, 6.101, 4.378], [3.212, 10.499, 9.698], [6.091, 10.397, 5.759], [9.07, 8.566, 4.249], [8.222, 10.355, 7.232], [4.015, 1.317, 4.512], [7.409, 1.389, 6.306], [8.368, 11.034, 4.68], [1.77, 4.628, 3.435], [8.298, 3.212, 8.836], [6.385, 1.177, 2.21], [9.87, 7.768, 10.354], [4.001, 9.022, 5.561], [0.98, 0.141, 9.069], [1.34, 10.693, 0.145]], "Si": [[2.186, 7.733, 8.928], [4.563, 3.695, 8.177], [9.097, 4.534, 8.346], [1.587, 10.342, 9.948], [2.692, 8.082, 5.799], [8.488, 7.342, 3.298], [9.165, 4.783, 5.046], [2.935, 5.655, 3.882], [4.74, 10.034, 6.614], [8.809, 6.518, 10.515], [1.879, 2.821, 7.087], [4.491, 9.428, 9.625], [7.484, 11.234, 6.037], [8.874, 11.161, 8.498], [0.99, 9.895, 4.128], [11.251, 1.323, 8.986], [10.601, 6.004, 1.355], [7.152, 2.239, 9.48], [0.248, 3.47, 9.731], [0.206, 4.122, 3.471], [2.595, 5.112, 10.103], [9.387, 10.11, 3.788], [2.145, 9.937, 1.357], [2.286, 6.907, 1.133], [4.602, 5.737, 5.707], [6.124, 2.476, 1.216], [10.6, 8.66, 9.177], [2.965, 0.621, 5.485]]}}, "run_times": ["melt and quench on the learned potential PET-MAD-S 1.6 (with VASP's single points, to correct its pressure), 6 runs (95 to 100 atoms): 5,573 to 8,802 s each on 4 vCPUs (AMD EPYC).", "r²SCAN+rVV10 relaxation in VASP, 6 runs (95 to 100 atoms): 239 to 996 s each on 16 vCPUs (AMD EPYC, Intel Xeon).", "r²SCAN response to a field in VASP, 4 runs (95 to 100 atoms): 815 to 1,051 s each on 16 vCPUs (AMD EPYC, Intel Xeon).", "r²SCAN+rVV10 force constants in VASP, 4 runs (95 to 100 atoms): 675 to 1,206 s each on 16 vCPUs (AMD EPYC, Intel Xeon).", "r²SCAN+rVV10 elastic constants in VASP, 6 runs (95 to 100 atoms): 532 to 998 s each on 16 vCPUs (AMD EPYC, Intel Xeon).", "HSE06 levels in VASP, 4 runs (95 to 100 atoms): 106 to 241 s each on 16 vCPUs (AMD EPYC).", "r²SCAN optical spectrum in VASP, 4 runs (95 to 100 atoms): 305 to 662 s each on 16 vCPUs (AMD EPYC, Intel Xeon)."]}